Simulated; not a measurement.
{"formula": "Ti2Pd4Zn3", "space_group": "C2/m", "property": "optical response and colour of a metal", "method": {"name": "r²SCAN", "program": "dft", "known_error": "In our tests on 21 metals, its reflectance near 633 nm missed the measured one by 4 percentage points in the median, but by 19 to 28 in copper, TiN and AuAl₂, and in an earlier test by 38 in VN."}, "notes": ["The spectrum is that of independent particles, without local fields or spin–orbit coupling. The free electrons' damping isn't calculated, but taken as 0.1 eV. The transitions between bands are smeared by 0.1 eV, and their lifetimes, which would smooth peaks and dips, are left out.", "A reflectance is a flat surface's at normal incidence, and the colour is that of its mirror reflection in daylight. They and ε are means over polarisations. The film is free-standing and has that mean ε, and the sunlight is AM1.5G. The sphere is far smaller than the wavelength, and a value for a range is a mean over photon energy. The dip is the lowest clear local minimum from 390 to 750 nm, and its place is only rough.", "The lowest plasmon is taken as the first energy at which ε₁ rises through zero with an ε₂ under 2, or under 5 if that zero is sharp. The strongest peak of energy loss can lie far higher. Over 8 eV ε₁ often grazes zero, so the plasmon can be many eV wide, and another zero could have counted. Its energy hasn't been tested against measurement."], "structure": {"cell": {"a": 8.406, "b": 3.881, "c": 8.306, "beta": 105.31}, "sites": [["Ti", "4i", 0.3256, 0, 0.7801], ["Pd", "4i", 0.0151, 0, 0.3315], ["Pd", "4i", 0.3375, 0, 0.1106], ["Zn", "2a", 0, 0, 0], ["Zn", "4i", 0.3416, 0, 0.4437]], "relaxed_in": "r²SCAN", "starting_structure": "a calculated one from the Alexandria database"}, "values": {"unscreened_plasma_energy_of_free_electrons_eV": 2.71, "least_unscreened_plasma_energy_over_polarisations_eV": 1.96, "polarisation_of_plasmon_and_onset": "in the direction in which the crystal conducts best", "lowest_plasmon_eV": 11.81, "interband_onset_eV": null, "reflectance_percent": {"450 nm": 51, "550 nm": 53, "633 nm": 54, "650 nm": 54}, "permittivity_at_633_nm": {"ε1": 3.3, "ε2": 24}, "dip_in_reflectance": {"wavelength_nm": 480, "reflectance_percent": 50}, "interband_ε2": {"0.5 eV": 42, "0.75 eV": 44, "1 eV": 37, "1.25 eV": 38, "1.5 eV": 31, "2 eV": 24, "3 eV": 19, "5 eV": 7.7}, "colour_CIELAB": {"L*": 78, "a*": 1, "b*": 2, "C*": 2}, "sunlight_absorbed_by_an_opaque_piece_percent": 43, "daylight_through_a_10_nm_film_percent": 21, "width_of_hyperbolic_range_eV": 0.0, "absorption_of_a_small_sphere_in_water_um2_per_um3": {"400 to 700 nm": 12, "700 to 1350 nm": 4.2}, "mean_interband_ε2_from_800_to_2500_nm": 39}, "ground_state": {"method": "r²SCAN", "program": "dft", "energy_above_hull_meV_per_atom": 21, "magnetic_order": "none"}, "notes_on_the_results": {"notes": ["The free electrons' plasma energy is 2.71 eV (3.1 at 22° from c, 3.0 along b and 2.0 at 37° from a). The plasmon is given for light polarised in the direction in which the crystal conducts best. That polarisation's ε₁ first rises through zero at 0.46 eV, but with an ε₂ of 69 that is too damped to count as a plasmon. The lowest zero that is sharp, or has little loss, is the plasmon at 11.81 eV.", "For light polarised in the direction in which the crystal conducts best, the ε₂ of the transitions between bands is already over 1 at 0.3 eV, the lowest energy that is looked at, so no onset is given. A clear window, in which it stays under 1 just above the plasmon, is looked for only where the plasmon lies under 5 eV.", "At 633 nm, depending on the polarisation, the reflectance runs from 49 to 59%, a contrast of 10 points.", "The absorption of a small sphere of it in water has no strong, clear peak between 0.5 and 5 eV, but rises to 70 μm² per μm³ by 5 eV. The sphere's plasmon needs ε₁ near −3.5 and a small ε₂.", "From 1.98 eV to 3.41 eV, ε₁ is negative for one polarisation and positive for another, and that is the widest of several such stretches. But to count as hyperbolic it has to be larger in size than ε₂ in both, and no such range is 0.05 eV wide. Within that stretch it comes nearest at 3.07 eV, where ε is −5.1 + 19i nearly perpendicular to the ab plane and 5.6 + 20i at 4° from a."]}, "run_times": {"this_property": ["r²SCAN single point with independent-particle optics (9 atoms, 540 k-points, 270-point k-mesh for the optics, 138 bands, k·p interpolation between the k-points): 59 s on 16 vCPUs (AMD EPYC)."]}}